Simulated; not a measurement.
{"formula": "La4RhSn8", "space_group": "Pmm2", "property": "plasma frequency and Fermi velocity", "method": {"name": "r²SCAN", "program": "The DFT code and BoltzTraP2 26.3.1", "known_error": "In our tests on 28 metals, its plasma frequencies missed the measured ones by 13% in the median and were mostly too high, most of all in the magnets Fe and FeSn, at 1.7 and 2.6 times the measured."}, "notes": ["BoltzTraP2 interpolated the bands from 1800 irreducible k-points. The sums over the Fermi surface are at 300 K, without spin–orbit coupling. The plasma frequency is Drude's, unscreened. All electrons are taken to have one mean free path λ, which isn't calculated. Correlations that make electrons heavier are left out."], "structure": {"cell": {"a": 4.503, "b": 4.599, "c": 17.911}, "sites": [["La", "1a", 0, 0, 0], ["La", "1b", 0, 0.5, 0.4955], ["La", "1c", 0.5, 0, 0.205], ["La", "1d", 0.5, 0.5, 0.7093], ["Rh", "1a", 0, 0, 0.791], ["Sn", "1a", 0, 0, 0.3527], ["Sn", "1a", 0, 0, 0.6465], ["Sn", "1b", 0, 0.5, 0.1563], ["Sn", "1b", 0, 0.5, 0.8644], ["Sn", "1c", 0.5, 0, 0.5434], ["Sn", "1c", 0.5, 0, 0.8646], ["Sn", "1d", 0.5, 0.5, 0.0488], ["Sn", "1d", 0.5, 0.5, 0.348]], "relaxed_in": "r²SCAN", "starting_structure": "a calculated one from the Alexandria database"}, "values": {"plasma_frequency_eV": 3.22, "rms_fermi_velocity_1e5_m_per_s": 4.75, "resistivity_times_mean_free_path_1e-16_ohm_m2": 24.1, "lowest_plasma_frequency_eV": 1.5, "highest_plasma_frequency_eV": 4.07, "resistivity_times_mean_free_path_along_best_axis_1e-16_ohm_m2": 15.3, "resistivity_times_mean_free_path_along_worst_axis_1e-16_ohm_m2": 82.9}, "ground_state": {"method": "r²SCAN", "program": "dft", "energy_above_hull_meV_per_atom": 32, "magnetic_order": "none"}, "notes_on_the_results": {"notes": ["The plasma frequency is 4.07 eV along a, 3.51 along b and 1.50 along c, with a root mean square of 3.22. On their own k-mesh, these sums have 0.50 states per eV and atom at the Fermi level.", "The resistivity times λ is 15.3 × 10⁻¹⁶ Ω m² along a, 21.1 along b and 82.9 along c, with a harmonic mean of 24.1."]}, "run_times": {"this_property": ["r²SCAN single point with band energies, 10 runs (13 atoms, 140 k-points): from 18 s (bands at 48 k-points) to 95 s (bands at 900 k-points) on 16 vCPUs (AMD EPYC), summing to 12 min.", "BoltzTraP2, band interpolation and Boltzmann transport, 5 runs (13 atoms, 8 bands): from 3 s (48 irreducible k-points) to 20 s (1,800 irreducible k-points) on 4 vCPUs (AMD EPYC), summing to 36 s.", "Together these used 3.2 vCPU-hours."]}}